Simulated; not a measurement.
{"formula": "Tl4Ce3MnSe8", "space_group": "R-3m", "property": "Bader charges", "method": {"name": "r²SCAN+rVV10, with Bader's analysis of the density", "program": "our DFT code", "known_error": "In our tests on over 100 crystals, our DFT code's and VASP's mean charges of an element differed by 0.01 e in the median, and by about 0.3 e at most, in perchlorates, where our DFT code's match a calculation with all the electrons."}, "notes": ["A Bader charge is not an oxidation state: in a salt it's usually smaller, and in an alloy it also counts how the atoms share the space.", "Our own script averages the atoms' charges, and gives any maximum of the density on a bond between two like atoms of a non-metal or metalloid to those atoms.", "Electrons between the atoms, as in an electride, count as an atom's unless the density has a maximum there.", "The values leave out spin–orbit coupling.", "The remaining notes are on the crystal's structure and ground state.", "r²SCAN leaves the 4f electron of trivalent Ce at the Fermi level, which can make an insulator a metal. A partly filled 4f shell has several states in r²SCAN, and a calculation can end in one that is up to 0.1 eV per atom above the lowest.", "Without a U, r²SCAN+rVV10 can turn an insulating sulfide or selenide with moments into a metal, as r²SCAN did GaV₄S₈ in our tests, though most such metals had no gap in HSE06 either.", "r²SCAN+rVV10 can give a metal moments that are too large, or that the real one lacks, and can choose the wrong order."], "caution": "The crystal's structure or ground state is in some doubt; see the notes after the results.", "values": {"mean_charges_e": {"Tl": 0.56, "Ce": 1.82, "Mn": 1.2, "Se": -1.11}, "mean_basin_volumes_Å3": {"Tl": 31.0, "Ce": 20.5, "Mn": 13.8, "Se": 33.4}}, "structure": {"cell": {"a": 8.386, "c": 22.963}, "sites": [["Tl", "3a", 0, 0, 0], ["Tl", "9e", 0.5, 0, 0], ["Ce", "9d", 0.5, 0, 0.5], ["Mn", "3b", 0, 0, 0.5], ["Se", "6c", 0, 0, 0.2382], ["Se", "18h", 0.1609, 0.8391, 0.5681]], "relaxed_in": "r²SCAN+rVV10", "starting_structure": "a calculated one from the Alexandria database"}, "ground_state": {"method": "r²SCAN+rVV10", "program": "our DFT code", "energy_above_hull_meV_per_atom": 22, "magnetic_order": "antiferromagnetic", "kind_of_order_is_decided_in_this_method": false}, "notes_on_the_results": {"notes": ["The remaining notes are on the crystal's structure and ground state.", "The magnetic order is undecided, since the lowest states are too close to rank with confidence.", "The ground state's Fermi level lies less than 0.1 eV below a gap of about 0.7 eV, with 2 holes between them for every 32 atoms.", "A further run with spin–orbit coupling ended with markedly other moments than the ground state's, which may or may not be the coupling's doing."]}, "run_times": {"this_property": ["Our DFT code, r²SCAN+rVV10 single point with Bader charges (32 atoms, 256 k-points, spin-polarised): 18 min on 16 vCPUs (Intel Xeon)."]}}